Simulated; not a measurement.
{"formula": "CsPbI3", "space_group": "Pnma", "property": "relaxed structure and ground state", "method": {"name": "revPBE+D3", "program": "dft", "in_general": "The crystal is relaxed with density functional theory in a plane-wave PAW code, using revPBE+D3, with spin. That is revPBE, a GGA functional, with the D3(BJ) correction for dispersion forces. DFT starts from a learned potential's guess (PET-MAD or PET-OMat) where that lies near the starting structure, and from the starting structure too where the guess goes far. A few collinear magnetic orders are tried wherever a moment survives, and the relaxation keeps the starting symmetry unless such an order lowers it. All this is at 0 K, for perfectly ordered crystals, without zero-point energy, spin–orbit coupling or a Hubbard U.", "caveats": ["Spin–orbit coupling, which is left out, may narrow this gap. In our tests on 186 insulators with lead, pooled over methods from PBE and r²SCAN to hybrids and G₀W₀, it took 0.3 eV off the gap in the median, and up to 1.4.", "Two forms have this group. This is the black perovskite, and the yellow form is calculated apart."]}, "values": {"volume_Å3_per_atom": 47.86, "density_g_per_cm3": 5.0, "formation_energy_eV_per_atom": -1.006, "band_gap_eV": 1.85, "least_direct_gap_eV": 1.85, "magnetic_order": "none"}, "structure": {"cell": {"a": 8.951, "b": 12.556, "c": 8.517}, "sites": [["Cs", "4c", 0.0753, 0.25, 0.4757], ["Pb", "4a", 0, 0, 0], ["I", "4c", 0.5004, 0.25, 0.577], ["I", "8d", 0.1927, 0.5375, 0.6869]], "relaxed_in": "revPBE+D3", "starting_structure": "a measured one from the Crystallography Open Database", "before_relaxation": {"space_group": "Pnma", "cell": {"a": 8.864, "b": 12.484, "c": 8.578}, "sites": [["Cs", "4c", 0.0616, 0.25, 0.4799], ["Pb", "4a", 0, 0, 0], ["I", "4c", 0.497, 0.25, 0.5646], ["I", "8d", 0.1987, 0.5327, 0.6955]]}}, "measured": ["Measured at 295 K: a = 8.864 Å, b = 12.484 Å and c = 8.578 Å (Straus et al., Journal of the American Chemical Society, 2019; COD 4127359). The relaxed volume is 0.8% larger. In the measured cell, the relaxed fractional coordinates put every atom within 0.13 Å of its measured place."], "notes_on_the_results": {"notes": ["Relaxed CsPbI₃: space group Pnma, 20 atoms in the primitive cell, 47.86 Å³ per atom, 5.00 g/cm³", "Neighbours: Cs has 8 I at 3.85 to 4.18 Å [1 more I at 4.76 Å]. Pb has 6 I at 3.21 Å [PbI₆ octahedron]. I1 has 2 Pb at 3.21 Å (156° apart) and 2 Cs at 3.87 and 3.90 Å. I2 has 2 Pb at 3.21 Å (148° apart) and 3 Cs (1 at 3.85, 1 at 4.17 and 1 at 4.18 Å).", "DFT ends in this structure both from the starting structure and from a learned potential's guess.", "Formation energy: −1.006 eV per atom, from bcc Cs (space group Im-3m), fcc Pb (space group Fm-3m) and solid I₂ (space group Cmce).", "Magnetism: no moments survive from a start with parallel spins.", "Band gap (revPBE+D3): 1.85 eV, direct, at Γ. Spin–orbit coupling, which is left out, may narrow this gap. In our tests on 186 insulators with lead, pooled over methods from PBE and r²SCAN to hybrids and G₀W₀, it took 0.3 eV off the gap in the median, and up to 1.4."]}, "run_times": {"this_calculation": ["revPBE+D3 single point, 2 runs (20 atoms, spin-polarised): 70 s (12 k-points) and 91 s (18 k-points) on 4 vCPUs (Intel Xeon).", "revPBE+D3 relaxation, 2 runs (20 atoms): 68 s (8 k-points, 5 steps) and 1.7 min (12 k-points, 6 steps) on 4 vCPUs (Intel Xeon).", "revPBE+D3 relaxation (20 atoms, 54 k-points, 3 steps): 25 s on 16 vCPUs (Intel Xeon).", "revPBE+D3 single point with band energies (20 atoms, 18 k-points, bands at 47 k-points): 25 s on 16 vCPUs (AMD EPYC).", "revPBE+D3 single point with band energies (20 atoms, 18 k-points, bands at 4 k-points): 38 s on 4 vCPUs (Intel Xeon).", "s-dftd3, D3 dispersion energies at several volumes (20 atoms): 1 s on 4 vCPUs (Intel Xeon).", "Together these used 38 vCPU-minutes."]}}